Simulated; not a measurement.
{"formula": "RbBe2InCl6", "space_group": "C2/c", "property": "orbital make-up of the electronic states", "method": {"name": "r²SCAN+rVV10, with Löwdin's projections of the states", "program": "our DFT code", "known_error": "In our tests on 61 crystals, our DFT code and VASP agreed within 0.05 eV on a centre and 1 point on a share nine times in ten, but another choice of orbitals often changes a share by 10 to 60% of itself, and typically moves a centre by 0.1 eV, or by 0.3 for an early metal's d and 0.7 for a metal's p."}, "notes": ["Our DFT code projects the states on free atoms' orbitals, made orthogonal by Löwdin's method, and our own script averages over energy, so counts and shares are approximate.", "A shell's centre is the mean energy of the middle 80% of its filled states, over all its element's atoms, and its marks are the means around their 10% and 90% points. Its count includes its share of the bonds, so a formally empty shell has one too.", "Energies are from the valence-band top, and states are counted down to −17 eV. A shell may have gaps between its marks, so its centre is a mean and needn't be a level. Weight in a distant band can pull a mark far out, and the centre too.", "The shares of the highest filled and the lowest empty state are means over any states that are degenerate with them. Those within 0.3 eV can differ, since a flatter band nearby can outweigh that state.", "The rest of the states lies in shells that aren't named, such as most elements' outer s, or in no orbital, as between the atoms. Most metals' empty p shells aren't projected on, so their neighbours' counts and shares take in part of that weight.", "These states are calculated without spin–orbit coupling, which would split In 5p and Rb 4p.", "The remaining notes are on the crystal's structure and ground state.", "The gap of a halide in r²SCAN+rVV10 is typically 25 to 35% too narrow, by our tests."], "caution": "The crystal's structure or ground state is in some doubt; see the notes after the results.", "structure": {"cell": {"a": 13.261, "b": 10.615, "c": 8.64, "beta": 114.28}, "sites": [["Rb", "4e", 0, 0.1484, 0.25], ["Be", "8f", 0.2413, 0.0941, 0.6598], ["In", "4e", 0, 0.6472, 0.25], ["Cl", "8f", 0.1091, 0.4154, 0.1666], ["Cl", "8f", 0.1697, 0.2559, 0.6147], ["Cl", "8f", 0.1665, 0.0508, 0.0298]], "relaxed_in": "r²SCAN+rVV10", "starting_structure": "a calculated one from the Alexandria database"}, "values": {"filled_shells": {"Rb 4p": {"electrons_per_atom": 6.0, "centre_eV": -9.51, "lower_mark_eV": -9.5, "upper_mark_eV": -9.5}, "In 5s": {"electrons_per_atom": 1.9, "centre_eV": -1.69, "lower_mark_eV": -4.6, "upper_mark_eV": -0.1}, "In 5p": {"electrons_per_atom": 0.7, "centre_eV": null, "lower_mark_eV": null, "upper_mark_eV": -1.8}, "Cl 3p": {"electrons_per_atom": 5.4, "centre_eV": -2.62, "lower_mark_eV": -4.3, "upper_mark_eV": -1.6}}, "shares_within_0.3_eV_of_the_valence_band_top_percent": {"In 5s": 53, "Cl 3p": 42, "In 5p": 1, "the rest": 3}, "shares_within_0.3_eV_of_the_conduction_band_bottom_percent": {"In 5p": 82, "Cl 3p": 4, "the rest": 14}, "shares_of_the_highest_filled_state_percent": {"In 5s": 53, "Cl 3p": 44, "In 5p": 1, "the rest": 3}, "shares_of_the_lowest_empty_state_percent": {"In 5p": 84, "Cl 3p": 3, "the rest": 12}}, "ground_state": {"method": "r²SCAN+rVV10", "program": "our DFT code", "energy_above_hull_meV_per_atom": 73, "magnetic_order": "none"}, "notes_on_the_results": {"notes": ["Part of In 5p lies far down, among the s bands, which pull its lower mark down to −15.1 eV, and can pull its centre too, which comes out at −4.83 eV, so neither is given as a value.", "The highest energy at which Rb 4p holds most of the states is −9.45 eV, and the next band begins 4.35 eV above that.", "The remaining notes are on the crystal's structure and ground state.", "The crystal's relaxation moved far from the starting structure."]}, "run_times": {"this_property": ["Our DFT code, r²SCAN+rVV10 single point with density of states (20 atoms, 4×4×4 k-mesh, 7×7×7 k-mesh for the density of states): 59 s on 16 vCPUs (Intel Xeon)."]}}